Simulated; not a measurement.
{"material": "amorphous Sc₀.₉Hf₀.₁O₁.₅₅ on monolayer MoS₂", "family": "amorphous insulators on monolayer channels", "design": {"channel": "MoS2", "host": "Sc", "guest": "Hf", "share": 0.1, "nitrogen": 0}, "what": "one cell of amorphous Sc₀.₉Hf₀.₁O₁.₅₅", "formula": "Hf4Sc36O62", "method": "Quenched from the melt with the learned potential PET-MAD, which also gave the vibrations, and relaxed with its cell in r²SCAN (our DFT code). The gap with vibrations is from one snapshot, so its difference from the gap at rest is noisy. A gap is at Γ. It passes over one filled level for every 20 anions, and up to as many empty ones that are spread over fewer than ten atoms. Our DFT code is version 0.2.0, and VASP is version 6.6.1, in our patched build r10. PET-MAD gives forces in two ways, as the gradient of its energy and by a quicker direct prediction, which needn't agree with it. This cell was quenched with the gradient, and the glasses in the method's own check against measurements with the direct forces. The optical permittivity is from r²SCAN in VASP.", "check_against_measurements": {"summary": "This method failed its check, against 20 barriers for holes by photoemission on MoS₂ and WS₂ of one or more layers. A change of insulator was 1.31 eV off (root mean square), where 0.5 was allowed and predicting no change gives 1.28. The values were 1.0 eV off, and the worst, one each of TiO₂ and ZnO, 2.5 eV. Three changes of channel on silica were 0.95 eV off, against 0.57. Six conduction edges by internal photoemission were from 0.4 eV too low to 1.4 eV too high. These figures are from before hydrogen was tethered to the anions in the melt. The channel's gap, which the barrier for electrons subtracts, is unchecked, as are the density, the permittivity and the bonds.", "properties": {}}, "caveats": ["By our own rule, a cell is partly crystallised if its cations' strongest Bragg peak is over half a perfect crystal's. Glassy ones have 0.15 to 0.4 of it, and some lie between.", "The hybrid's gaps of these glasses can miss those of real films by about 2 eV either way. Silica's is 9.9 eV against a measured 8.9 (Afanas'ev and Stesmans, 2000)."], "quench_ps": 14.1, "partly_crystallised": false, "density_g_cm3": 4.458, "optical_permittivity_zz": 4.271, "gap_ev": {"r2scan": 4.262, "hse06": 5.49, "dielectric_dependent_pbe0": 6.096, "dielectric_dependent_pbe0_with_vibrations": 5.671}, "cations": {"Hf": {"anions_around": 6.5, "median_bond_angstrom": 2.107}, "Sc": {"anions_around": 6.028, "median_bond_angstrom": 2.108}}, "largest_force_left_ev_angstrom": 0.025, "structure_from_learned_potential": {"lattice_angstrom": [[10.744, 0.0, 0.0], [0.0, 10.744, 0.0], [0.0, 0.0, 10.744]], "sites_fractional": [["O", 0.3788, 0.4854, 0.6885], ["Sc", 0.0169, 0.1353, 0.623], ["Sc", 0.5522, 0.168, 0.5199], ["O", 0.9445, 0.1264, 0.4506], ["Sc", 0.4849, 0.3189, 0.7831], ["O", 0.1687, 0.2076, 0.5179], ["O", 0.7918, 0.5268, 0.8412], ["Sc", 0.7795, 0.4096, 0.5396], ["O", 0.2676, 0.7353, 0.8379], ["O", 0.5224, 0.7325, 0.699], ["Sc", 0.7715, 0.1962, 0.7673], ["O", 0.9684, 0.5694, 0.1605], ["O", 0.5339, 0.7004, 0.9564], ["O", 0.6178, 0.8393, 0.4192], ["Sc", 0.7562, 0.7097, 0.467], ["Sc", 0.4465, 0.5549, 0.0452], ["O", 0.1062, 0.2566, 0.9774], ["O", 0.6545, 0.5614, 0.5411], ["Sc", 0.963, 0.4196, 0.7795], ["O", 0.141, 0.6733, 0.6386], ["O", 0.8043, 0.3153, 0.1231], ["Sc", 0.2203, 0.8369, 0.4103], ["O", 0.3884, 0.7413, 0.4689], ["Sc", 0.4281, 0.835, 0.8571], ["O", 0.1509, 0.9398, 0.5448], ["O", 0.8692, 0.2979, 0.8953], ["O", 0.6761, 0.5275, 0.0955], ["O", 0.4003, 0.2292, 0.6303], ["O", 0.9351, 0.6927, 0.4417], ["O", 0.8575, 0.0483, 0.6811], ["Sc", 0.7124, 0.3981, 0.965], ["Sc", 0.4979, 0.8833, 0.5722], ["Sc", 0.6308, 0.6268, 0.8153], ["O", 0.5487, 0.4694, 0.8791], ["O", 0.9024, 0.2879, 0.6537], ["O", 0.0524, 0.5652, 0.8763], ["O", 0.4584, 0.5949, 0.2444], ["Sc", 0.0491, 0.2932, 0.3808], ["O", 0.0732, 0.0138, 0.0367], ["Sc", 0.9557, 0.7417, 0.261], ["Sc", 0.2806, 0.3196, 0.0664], ["O", 0.3269, 0.9544, 0.9757], ["O", 0.0664, 0.7681, 0.0619], ["O", 0.3568, 0.9255, 0.6985], ["O", 0.2805, 0.6908, 0.1115], ["Sc", 0.484, 0.7708, 0.2953], ["Hf", 0.9371, 0.1881, 0.0443], ["O", 0.774, 0.7691, 0.8901], ["Sc", 0.2849, 0.075, 0.6033], ["Sc", 0.9783, 0.0376, 0.2918], ["Sc", 0.9397, 0.8917, 0.9757], ["O", 0.3429, 0.8966, 0.2607], ["Sc", 0.5167, 0.419, 0.2993], ["Sc", 0.8175, 0.4833, 0.2348], ["O", 0.7861, 0.8032, 0.6397], ["Sc", 0.6943, 0.209, 0.2485], ["O", 0.3091, 0.1453, 0.1358], ["O", 0.4907, 0.2379, 0.3507], ["Sc", 0.9007, 0.691, 0.757], ["Sc", 0.0455, 0.5675, 0.5052], ["O", 0.1962, 0.4512, 0.1741], ["O", 0.0041, 0.8364, 0.8062], ["O", 0.4001, 0.4658, 0.4422], ["O", 0.1025, 0.8998, 0.2699], ["Sc", 0.7043, 0.7144, 0.0803], ["Sc", 0.7315, 0.9282, 0.7874], ["O", 0.8404, 0.0508, 0.9218], ["O", 0.9185, 0.4241, 0.4057], ["Hf", 0.2254, 0.5618, 0.7783], ["O", 0.4532, 0.3796, 0.1249], ["Sc", 0.1658, 0.8476, 0.7155], ["Sc", 0.4144, 0.0873, 0.2698], ["Sc", 0.4711, 0.5944, 0.563], ["Hf", 0.1248, 0.5863, 0.0546], ["Sc", 0.5001, 0.0991, 0.9829], ["Sc", 0.7146, 0.9398, 0.2444], ["O", 0.1377, 0.4152, 0.6894], ["O", 0.8581, 0.9013, 0.3657], ["O", 0.6873, 0.0936, 0.3964], ["O", 0.1655, 0.437, 0.4281], ["Sc", 0.7883, 0.9897, 0.5164], ["O", 0.6922, 0.3782, 0.3475], ["O", 0.0332, 0.2072, 0.2209], ["Sc", 0.2051, 0.1059, 0.9238], ["O", 0.8401, 0.8388, 0.1293], ["O", 0.8296, 0.0834, 0.1833], ["O", 0.15, 0.074, 0.7505], ["O", 0.3672, 0.219, 0.9013], ["Hf", 0.2166, 0.874, 0.1119], ["O", 0.59, 0.8315, 0.1613], ["O", 0.15, 0.6746, 0.3554], ["O", 0.5705, 0.9628, 0.88], ["O", 0.4141, 0.0274, 0.4686], ["Sc", 0.2751, 0.3635, 0.5629], ["O", 0.65, 0.2917, 0.6386], ["O", 0.6254, 0.0145, 0.6296], ["Sc", 0.2715, 0.5482, 0.3117], ["O", 0.5725, 0.0869, 0.1604], ["O", 0.2822, 0.493, 0.9509], ["O", 0.9055, 0.537, 0.6355], ["O", 0.6199, 0.2301, 0.8905], ["O", 0.7628, 0.6603, 0.2787]]}, "structure_after_r2scan": {"lattice_angstrom": [[10.697, 0.017, -0.013], [0.017, 10.888, 0.277], [-0.013, 0.277, 10.639]], "sites_fractional": [["O", 0.3792, 0.4829, 0.688], ["Sc", 0.0119, 0.1278, 0.6332], ["Sc", 0.5525, 0.1652, 0.5224], ["O", 0.9412, 0.1204, 0.4582], ["Sc", 0.4909, 0.3196, 0.7803], ["O", 0.1613, 0.2117, 0.5316], ["O", 0.7925, 0.5308, 0.8422], ["Sc", 0.777, 0.4085, 0.5414], ["O", 0.2622, 0.7363, 0.8419], ["O", 0.5196, 0.7303, 0.6942], ["Sc", 0.7785, 0.1946, 0.7865], ["O", 0.9692, 0.5701, 0.1539], ["O", 0.532, 0.7005, 0.9547], ["O", 0.6107, 0.8352, 0.409], ["Sc", 0.7615, 0.7127, 0.4629], ["Sc", 0.4455, 0.5557, 0.0448], ["O", 0.1103, 0.259, 0.9738], ["O", 0.6567, 0.5607, 0.5385], ["Sc", 0.9643, 0.4232, 0.7795], ["O", 0.1576, 0.6886, 0.6185], ["O", 0.8092, 0.3184, 0.1314], ["Sc", 0.205, 0.8164, 0.4272], ["O", 0.3846, 0.7367, 0.4653], ["Sc", 0.4243, 0.8382, 0.8602], ["O", 0.1468, 0.9463, 0.5422], ["O", 0.8697, 0.3078, 0.9034], ["O", 0.6762, 0.5281, 0.0971], ["O", 0.4006, 0.227, 0.6305], ["O", 0.9429, 0.6957, 0.4405], ["O", 0.8452, 0.0455, 0.6901], ["Sc", 0.7122, 0.4014, 0.9689], ["Sc", 0.4904, 0.8778, 0.5612], ["Sc", 0.6283, 0.6282, 0.8148], ["O", 0.5494, 0.4693, 0.8775], ["O", 0.9086, 0.285, 0.6632], ["O", 0.0532, 0.5712, 0.8673], ["O", 0.4618, 0.593, 0.2418], ["Sc", 0.0468, 0.2902, 0.3872], ["O", 0.0805, 0.0136, 0.043], ["Sc", 0.9577, 0.7382, 0.2534], ["Sc", 0.2809, 0.3229, 0.0614], ["O", 0.3284, 0.9539, 0.978], ["O", 0.0656, 0.7715, 0.0633], ["O", 0.355, 0.922, 0.6955], ["O", 0.2829, 0.6918, 0.1126], ["Sc", 0.4766, 0.7691, 0.2871], ["Hf", 0.9418, 0.1937, 0.0521], ["O", 0.7677, 0.7665, 0.8872], ["Sc", 0.2835, 0.0758, 0.6013], ["Sc", 0.9811, 0.0329, 0.3017], ["Sc", 0.9437, 0.9017, 0.9732], ["O", 0.3385, 0.8982, 0.2652], ["Sc", 0.5195, 0.4178, 0.3002], ["Sc", 0.8198, 0.4833, 0.2354], ["O", 0.7846, 0.8022, 0.6344], ["Sc", 0.6934, 0.2087, 0.2508], ["O", 0.3146, 0.1458, 0.1282], ["O", 0.493, 0.236, 0.3462], ["Sc", 0.8967, 0.6901, 0.761], ["Sc", 0.0486, 0.5606, 0.5048], ["O", 0.1963, 0.4521, 0.1657], ["O", 0.9989, 0.8359, 0.8053], ["O", 0.4024, 0.4621, 0.443], ["O", 0.0967, 0.8901, 0.2759], ["Sc", 0.703, 0.7163, 0.079], ["Sc", 0.718, 0.9202, 0.7746], ["O", 0.8557, 0.0691, 0.9309], ["O", 0.9202, 0.4261, 0.4095], ["Hf", 0.2286, 0.5701, 0.7699], ["O", 0.4531, 0.3812, 0.1258], ["Sc", 0.1634, 0.8533, 0.7176], ["Sc", 0.4144, 0.0861, 0.2717], ["Sc", 0.4734, 0.5913, 0.5582], ["Hf", 0.1266, 0.5942, 0.0471], ["Sc", 0.5009, 0.098, 0.9846], ["Sc", 0.7121, 0.9394, 0.2383], ["O", 0.1348, 0.4354, 0.6777], ["O", 0.8515, 0.899, 0.3682], ["O", 0.6864, 0.0941, 0.3998], ["O", 0.1666, 0.4307, 0.4229], ["Sc", 0.7894, 0.9888, 0.5168], ["O", 0.6949, 0.3736, 0.3538], ["O", 0.0417, 0.203, 0.2297], ["Sc", 0.2095, 0.1087, 0.928], ["O", 0.8379, 0.8433, 0.1234], ["O", 0.8335, 0.0852, 0.1891], ["O", 0.1511, 0.0633, 0.7568], ["O", 0.3701, 0.2221, 0.8976], ["Hf", 0.2156, 0.8736, 0.1183], ["O", 0.5882, 0.8325, 0.1539], ["O", 0.1492, 0.6638, 0.3461], ["O", 0.5684, 0.9666, 0.878], ["O", 0.4112, 0.0331, 0.468], ["Sc", 0.2752, 0.3642, 0.5656], ["O", 0.6509, 0.2853, 0.6431], ["O", 0.6181, 0.0, 0.6211], ["Sc", 0.2719, 0.5426, 0.3038], ["O", 0.575, 0.0834, 0.1643], ["O", 0.284, 0.4987, 0.9453], ["O", 0.9033, 0.5402, 0.6347], ["O", 0.6228, 0.2316, 0.9005], ["O", 0.7685, 0.6592, 0.2764]]}, "run_times": ["r²SCAN and HSE06 on the channel in our DFT code, 2 runs (3 to 12 atoms): 8 to 30 s each on 16 vCPUs (AMD EPYC, Intel Xeon).", "melt and quench of the film with PET-MAD, 16 runs (132 atoms): 2,021 to 2,594 s each on 4 vCPUs (AMD EPYC).", "relaxation of the sheet on the film with PET-MAD and D3, 16 runs (168 atoms): 514 to 681 s each on 4 vCPUs (AMD EPYC).", "r²SCAN+rVV10 relaxation of the stack in our DFT code, 16 runs (168 atoms): 72 to 140 s each on 16 vCPUs (AMD EPYC, Intel Xeon).", "melt, quench and vibrations of the glass with PET-MAD, on its energy's gradient, 6 runs (102 atoms): 3,216 to 3,422 s each on 4 vCPUs (AMD EPYC).", "r²SCAN relaxation of the glass in our DFT code, 6 runs (102 atoms): 99 to 364 s each on 16 vCPUs (AMD EPYC, Intel Xeon).", "levels of the glass in our DFT code, once with HSE06 and twice with dielectric-dependent PBE0, 6 runs (102 atoms): 212 to 529 s each on 16 vCPUs (AMD EPYC, Intel Xeon)."]}